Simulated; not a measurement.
{"formula": "Ca2Zn6Si3", "space_group": "P-62m", "property": "relaxed structure and formation energy", "method": {"name": "r²SCAN", "program": "dft", "known_error": "On alloys and other crystals with few anions or none in our tests, it missed measured formation enthalpies by 0.05 eV per atom and volumes by 1.5% on average. Its competing phases and elements may have used any of our builds. Put on one zero, their energies agreed within 0.13 meV per atom in nine of ten, but about one magnetic run in fifty ended in another state."}, "notes": ["A learned potential took the relaxation's first steps, and DFT finished it. No distortion of lower symmetry was looked for, except any that an order of spins or orbitals brings, so the crystal may be unstable against one.", "The hull is built from a list of measured and predicted phases of these elements, in the same method. Most of those were relaxed by a learned potential and then loosely by DFT, which in a few left the potential's cell as it was.", "The states at the Fermi level are averaged over about 0.1 eV.", "A label such as Zn1 counts that element's sites, in the structure's order.", "The formation energy is relative to fcc Ca, hcp Zn and diamond Si.", "Our list of phases has no other structure of this formula, so none was compared."], "values": {"formation_energy_eV_per_atom": -0.33, "energy_above_hull_meV_per_atom": 6, "cohesive_energy_eV_per_atom": 2.78, "band_gap_eV": 0.0, "states_at_fermi_level_per_eV_per_atom": 0.19, "unenhanced_sommerfeld_coefficient_mJ_per_K2_per_mol_of_atoms": 0.45, "density_g_per_cm3": 4.68, "volume_Å3_per_atom": 17.97, "magnetic_order": "none", "dimensions_of_bonding": 3, "is_polar": false, "nearest_neighbours_Å": {"Zn–Si": 2.42, "Ca–Si": 3.14}, "neighbours": {"Ca": "6 Si at 3.14 Å and 9 Zn (3 at 3.15 and 6 at 3.31 Å)", "Zn1": "2 Si at 2.42 Å, 6 Zn (2 at 2.48 and 4 at 2.85 Å) and 2 Ca at 3.15 Å", "Zn2": "3 Si (1 at 2.48 and 2 at 2.52 Å), 4 Zn at 2.85 Å and 4 Ca at 3.31 Å", "Si": "5 Zn (2 at 2.42, 1 at 2.48 and 2 at 2.52 Å) and 4 Ca at 3.14 Å"}, "lowest_mixture_of_other_formulas": [{"formula": "Ca2Zn5Si3", "space_group": "P4mm", "share_of_atoms": 0.865, "formation_energy_eV_per_atom": -0.361, "structure_is_by_analogy": true}, {"formula": "Ca4Zn51", "space_group": "R-3", "share_of_atoms": 0.122, "formation_energy_eV_per_atom": -0.196, "structure_is_from": "the Materials Project"}, {"formula": "Si", "share_of_atoms": 0.013}], "energy_above_that_mixture_meV_per_atom": 6}, "structure": {"cell": {"a": 7.458, "c": 4.103}, "sites": [["Ca", "2c", "1/3", "2/3", 0], ["Zn", "3f", 0.1919, 0, 0], ["Zn", "3g", 0.6963, 0, 0.5], ["Si", "3g", 0.3642, 0, 0.5]], "relaxed_in": "r²SCAN", "before_relaxation": {"source": "a calculated one, made by putting other elements into a structure from the Materials Project or the Crystallography Open Database and relaxing it with the learned potential PET-OMat", "space_group": "P-62m", "cell": {"a": 7.55, "c": 4.14}, "sites": [["Ca", "2c", "1/3", "2/3", 0], ["Zn", "3f", 0.1932, 0, 0], ["Zn", "3g", 0.6961, 0, 0.5], ["Si", "3g", 0.3659, 0, 0.5]]}}, "notes_on_the_results": {"notes": ["The relaxed crystal is itself among the listed phases, one from OQMD.", "No lower state came from starting with parallel spins."]}, "run_times": {"relaxation_and_ground_state": ["The learned potential PET-MAD, first guess at the structure, which DFT may not use (11 atoms): 10 s on 4 vCPUs (AMD EPYC).", "r²SCAN single point, 5 runs (11 atoms): from 11 s (225 k-points, light settings) to 19 s (588 k-points) on 4 vCPUs (AMD EPYC), summing to 78 s.", "r²SCAN relaxation (11 atoms, 225 k-points, 5 steps): 9 s on 16 vCPUs (AMD EPYC).", "r²SCAN single point with band energies (11 atoms, 270 k-points, bands at 120 k-points): 12 s on 16 vCPUs (AMD EPYC).", "Together these used 11 vCPU-minutes."]}}